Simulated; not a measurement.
{"formula": "Mg8Au2In", "space_group": "Imm2", "property": "relaxed structure and formation energy", "method": {"name": "r²SCAN", "program": "our DFT code", "known_error": "On alloys and other crystals with few anions or none in our tests, it missed measured formation enthalpies by 0.05 eV per atom and volumes by 1.5% on average. Its competing phases and elements may have used any of our builds. Put on one zero, their energies agreed within 0.13 meV per atom in nine of ten, but about one magnetic run in fifty ended in another state."}, "notes": ["The values with spin–orbit coupling rest on a further run, with no atom moved. All the others leave it out. In our tests on six compounds, our DFT code and VASP differed by 0.01 eV per atom on average in the coupling's effect on the formation energy.", "The hull is built from a list of measured and predicted phases of these elements, in the same method. Most of those were relaxed by a learned potential and then loosely by DFT, which in a few left the potential's cell as it was.", "In our tests the cohesive energies of 22 transition metals missed by 0.4 eV per atom on average, and a compound carries its elements' errors in proportion.", "The states at the Fermi level are averaged over about 0.1 eV.", "A label such as Mg1 counts that element's sites, in the structure's order.", "The formation energy is relative to hcp Mg, fcc Au and tetragonal In.", "Our list of phases has no other structure of this formula, so none was compared."], "values": {"formation_energy_eV_per_atom": -0.305, "energy_above_hull_meV_per_atom": 46, "cohesive_energy_eV_per_atom": 2.39, "band_gap_eV": 0.0, "states_at_fermi_level_per_eV_per_atom": 0.3, "unenhanced_sommerfeld_coefficient_mJ_per_K2_per_mol_of_atoms": 0.7, "density_g_per_cm3": 5.16, "volume_Å3_per_atom": 20.57, "magnetic_order": "none", "formation_energy_with_spin_orbit_eV_per_atom": -0.32, "band_gap_with_spin_orbit_eV": 0.0, "states_at_fermi_level_with_spin_orbit_per_eV_per_atom": 0.3, "dimensions_of_bonding": 3, "is_polar": true, "nearest_neighbours_Å": {"Mg–Au": 2.74, "Mg–In": 2.9}, "neighbours": {"Mg1": "1 In at 2.90 Å, 10 Mg (6 at 3.03 to 3.21 and 4 at 3.61 Å) and 4 Au at 3.33 Å", "Mg2": "2 Au at 2.74 Å (115° apart), 8 Mg (2 at 3.03, 2 at 3.09 and 4 at 3.36 Å) and 2 In at 3.04 Å [distorted cuboctahedron]", "Mg3": "3 Au (2 at 2.90 and 1 at 2.96 Å), 1 In at 2.93 Å and 9 Mg at 2.99 to 3.43 Å", "Mg4": "3 Au (1 at 2.77 and 2 at 2.78 Å) and 7 Mg at 2.98 to 3.31 Å", "Mg5": "1 Au at 2.74 Å, 2 In at 2.94 Å and 10 Mg at 2.98 to 3.61 Å", "Au": "10 Mg (8 at 2.74 to 2.96 and 2 at 3.33 Å)", "In": "9 Mg at 2.90 to 3.04 Å"}, "lowest_mixture_of_other_formulas": [{"formula": "Mg3Au", "space_group": "P6_3cm", "share_of_atoms": 0.727, "formation_energy_eV_per_atom": -0.434, "structure_is_from": "the Materials Project"}, {"formula": "Mg2In", "space_group": "P-62m", "share_of_atoms": 0.273, "formation_energy_eV_per_atom": -0.13, "structure_is_from": "the Materials Project"}], "energy_above_that_mixture_meV_per_atom": 46}, "structure": {"cell": {"a": 4.701, "b": 14.289, "c": 6.738}, "sites": [["Mg", "2a", 0, 0, 0], ["Mg", "2b", 0, 0.5, 0.2166], ["Mg", "4d", 0, 0.1673, 0.6819], ["Mg", "4d", 0, 0.2049, 0.1349], ["Mg", "4d", 0, 0.3858, 0.8278], ["Au", "4d", 0, 0.3382, 0.4336], ["In", "2a", 0, 0, 0.4298]], "relaxed_in": "r²SCAN", "before_relaxation": {"source": "a calculated one from the Alexandria database", "space_group": "C2", "cell": {"a": 15.337, "b": 6.689, "c": 4.745, "beta": 107.1}, "sites": [["Mg", "2a", 0, 0, 0], ["Mg", "2b", 0, 0.2791, 0.5], ["Mg", "4c", 0.1127, 0.6728, 0.6122], ["Mg", "4c", 0.1688, 0.3223, 0.1714], ["Mg", "4c", 0.2044, 0.8663, 0.2049], ["Au", "4c", 0.1625, 0.0702, 0.6659], ["In", "2a", 0, 0.5642, 0]]}}, "notes_on_the_results": {"notes": ["DFT reaches this structure both by itself and after a learned potential has taken the relaxation's first steps. No distortion of lower symmetry was looked for, except any that an order of spins or orbitals brings, so the crystal may be unstable against one.", "The crystal's relaxation began in space group C2 with 11 atoms in the primitive cell, and ended within 0.03 Å of the higher symmetry of space group Imm2.", "No moments survive from a start with parallel spins."]}, "run_times": {"relaxation_and_ground_state": ["The learned potential PET-MAD, first guess at the structure, which DFT may not use (11 atoms): 10 s on 4 vCPUs (AMD EPYC).", "Our DFT code, r²SCAN single point, 3 runs (11 atoms): from 20 s (144 k-points, light settings) to 22 s (48 k-points, spin-polarised) on 4 vCPUs (AMD EPYC), summing to 63 s.", "Our DFT code, r²SCAN single point (11 atoms, 144 k-points, spin-polarised, light settings): 11 s on 16 vCPUs (AMD EPYC).", "Our DFT code, r²SCAN relaxation, 3 runs (11 atoms): from 9 s (64 k-points, 4 steps) to 28 s (384 k-points, 4 steps) on 16 vCPUs (AMD EPYC), summing to 52 s.", "Our DFT code, r²SCAN single point with band energies (11 atoms, 192 k-points, bands at 286 k-points): 25 s on 16 vCPUs (AMD EPYC).", "Our DFT code, r²SCAN single point with density of states (11 atoms, 72 k-points, 576-point k-mesh for the density of states): 14 s on 16 vCPUs (AMD EPYC).", "Our DFT code, r²SCAN+SOC single point with density of states (11 atoms, 72 k-points, 576-point k-mesh for the density of states): 50 s on 16 vCPUs (AMD EPYC).", "Together these used 45 vCPU-minutes."]}}